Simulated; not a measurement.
{"formula": "BiI3", "space_group": "R-3", "property": "relaxed structure and ground state", "method": {"name": "vdW-DF2", "program": "VASP 6.6.1", "in_general": "The crystal is relaxed with density functional theory in VASP, a plane-wave PAW code, using vdW-DF2, a nonlocal van der Waals functional, with spin. DFT starts from a learned potential's guess (PET-MAD or PET-OMat) where that lies near the starting structure, and from the starting structure too where the guess goes far. A few collinear magnetic orders are tried wherever a moment survives, and the relaxation keeps the starting symmetry unless such an order lowers it. All this is at 0 K, for perfectly ordered crystals, without zero-point energy, spin–orbit coupling or a Hubbard U. VASP gives the energies, forces and stresses, and our own optimiser moves the atoms and the cell, with the stress corrected for the finite cutoff.", "caveats": ["Spin–orbit coupling, which is left out, may narrow this gap. In our tests on 266 insulators with bismuth, pooled over methods from PBE and r²SCAN to hybrids and G₀W₀, it took 0.45 eV off the gap in the median, and up to 1.7."]}, "values": {"volume_Å3_per_atom": 48.31, "density_g_per_cm3": 5.07, "formation_energy_eV_per_atom": -0.462, "band_gap_eV": 2.07, "least_direct_gap_eV": 2.15, "magnetic_order": "none"}, "structure": {"cell": {"a": 7.889, "c": 21.513}, "sites": [["Bi", "6c", 0, 0, 0.167], ["I", "18f", 0.0049, 0.3354, 0.9198]], "relaxed_in": "vdW-DF2", "starting_structure": "a measured one from the Crystallography Open Database", "before_relaxation": {"space_group": "R-3", "cell": {"a": 7.516, "c": 20.718}, "sites": [["Bi", "6c", 0, 0, 0.1667], ["I", "18f", 0.002, 0.3415, 0.9195]]}}, "measured": ["Measured at an unlisted temperature: a = 7.516 Å and c = 20.718 Å (Zeitschrift für Kristallographie 123, 67, 1966; COD 8104287). The relaxed volume is 14.4% larger. In the measured cell, the relaxed fractional coordinates put every atom within 0.06 Å of its measured place."], "notes_on_the_results": {"notes": ["Relaxed BiI₃: space group R-3, 8 atoms in the primitive cell, 48.31 Å³ per atom, 5.07 g/cm³", "Neighbours: Bi has 6 I (3 at 3.19 and 3 at 3.22 Å) [BiI₆ octahedron]. I has 2 Bi at 3.19 and 3.22 Å (90° apart).", "The strongest bonds, judged by their lengths, form layers, and the shortest contact between those is I–I at 4.34 Å.", "DFT ends in this structure both from the starting structure and from a learned potential's guess.", "Formation energy: −0.462 eV per atom, from rhombohedral Bi (space group R-3m) and solid I₂ (space group Cmce).", "Magnetism: no moments survive from a start with parallel spins.", "Band gap (vdW-DF2): 2.07 eV, indirect, from a point near k = (0.07, 0.19, 0.17) to the zone-boundary point k = (0, 0, 1.5). The least direct gap is 2.15 eV, at a point near k = (0, 0, 0.89). Spin–orbit coupling, which is left out, may narrow this gap. In our tests on 266 insulators with bismuth, pooled over methods from PBE and r²SCAN to hybrids and G₀W₀, it took 0.45 eV off the gap in the median, and up to 1.7. Here k is in the reciprocal axes of the conventional cell."]}, "run_times": {"this_calculation": ["VASP, vdW-DF2 single point, 2 runs (8 atoms, 16 k-points, spin-polarised, light settings): 39 to 51 s each on 16 vCPUs (AMD EPYC).", "The learned potential PET-OMat, finite-difference Hessian to precondition DFT's relaxation, 3 runs (8 atoms): 9 to 11 s each on 4 vCPUs (Intel Xeon), summing to 30 s.", "VASP, vdW-DF2 relaxation, 3 runs (8 atoms): from 2.5 min (16 k-points, 5 steps) to 4.8 min (4×4×4 k-mesh, 5 steps) on 16 vCPUs, summing to 11 min.", "VASP, vdW-DF2 single point with band energies (8 atoms, 3×3×3 k-mesh, bands at 95 k-points): 2.8 min on 16 vCPUs (AMD EPYC).", "Together these used 4.2 vCPU-hours."]}}